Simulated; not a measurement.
{"formula": "MnZn", "space_group": "Pm-3m", "property": "surface energy and work function", "of": {"face": "(1 0 0)", "terminations": ["Mn, with Zn at 1.52 Å beneath it as cut", "Zn, with Mn at 1.52 Å beneath it as cut"]}, "method": {"name": "r²SCAN on a slab", "program": "dft", "known_error": "In our r²SCAN tests on four faces of Fe and Ni, work functions were 0.25 to 1.0 eV too low, and Fe's mean surface energy matched measurement; other magnets' are untested."}, "notes": ["The slab was started in the crystal's magnetic order, and no other was tried at the face.", "The surface stress is rough: in our test on one face of a metal, it went from 0.8 to 1.9 N/m with the mesh and the thickness.", "The moments are sizes, for each element's outermost atoms, however deep those lie. Each is within a sphere whose radius is about 0.4 of its atom's shortest bond, so a change in that bond at the face changes the value by that alone.", "The cut breaks 43.2 Mn–Zn (2.64 Å), 10.8 Mn–Mn (3.04 Å) and 10.8 Zn–Zn (3.04 Å) bonds per nm², for the two new faces together.", "The slab's two sides differ, so its energy and stress are their means, and any pair of numbers is in the order of the terminations.", "The slab is bare and stoichiometric. A learned potential (PET-OMat) chose its cut and starting positions, from which r²SCAN relaxed it, with its middle held. A reconstruction may have been missed, and no other thickness was tried.", "The remaining notes are on the crystal's structure and ground state.", "r²SCAN can give a metal moments that are too large, or that the real one lacks, and can choose the wrong order.", "r²SCAN's large moments on Mn made several metals' volumes over 5% too large in our tests."], "values": {"mean_surface_energy_J_per_m2": 1.66, "work_function_eV": [4.06, 4.08], "mean_tensile_surface_stress_averaged_over_directions_N_per_m": 2.1, "outer_atoms_move_out_from_slab_middle_A": [{"Mn": 0.05}, {"Zn": 0.01}], "moment_within_spheres_of_topmost_atoms_μB": [{"Mn": 4.23}, {"Mn": 3.78}], "their_moment_within_spheres_in_the_crystal_μB": [{"Mn": 3.82}, {"Mn": 3.82}]}, "structure": {"cell": {"a": 3.043}, "sites": [["Mn", "1a", 0, 0, 0], ["Zn", "1b", 0.5, 0.5, 0.5]], "relaxed_in": "r²SCAN", "starting_structure": "a measured one from the Crystallography Open Database", "slab": {"atoms": 16, "thickness_A": 12.2, "surface_cell": {"a": 4.3, "b": 4.3, "gamma": 90.0}}}, "ground_state": {"method": "r²SCAN", "program": "dft", "energy_above_hull_meV_per_atom": 0, "magnetic_order": "antiferromagnetic"}, "run_times": {"this_property": ["The learned potential PET-OMat, first guess at the structure, which DFT may not use (4 atoms): 8 s on 4 vCPUs (AMD EPYC).", "The learned potential PET-OMat, screening and relaxations of candidate slabs, 3 runs (at most 96 atoms): from 24 s (1 face) to 87 s (7 faces) on 16 vCPUs (AMD EPYC), summing to 2.3 min.", "r²SCAN relaxation in a fixed cell, 2 runs (spin-polarised, cell with vacuum, 4 steps): 40 s (16 atoms, 81 k-points) and 55 s (20 atoms, 54 k-points) on 4 vCPUs (Intel Xeon).", "r²SCAN single point, 4 runs (spin-polarised): from 24 s (4 atoms, 3,718 k-points) to 83 s (20 atoms, 117 k-points, cell with vacuum) on 4 vCPUs (Intel Xeon 6975P-C), summing to 3.4 min.", "r²SCAN relaxation in a fixed cell, 3 runs (spin-polarised, cell with vacuum): from 14 s (12 atoms, 81 k-points, 4 steps) to 76 s (24 atoms, 45 k-points, 5 steps) on 16 vCPUs (AMD EPYC), summing to 2.3 min.", "r²SCAN single point, 4 runs (spin-polarised): from 17 s (12 atoms, 169 k-points, cell with vacuum) to 94 s (24 atoms, 104 k-points, cell with vacuum) on 16 vCPUs (AMD EPYC), summing to 3.4 min.", "r²SCAN single point (4 atoms, 3,211 k-points, spin-polarised): 29 s on 4 vCPUs (AMD EPYC).", "Together these used 2.5 vCPU-hours.", "These runs were for 5 cuts of its faces together."]}}